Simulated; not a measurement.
{"formula": "Mg3Ag8", "space_group": "C2/m", "property": "optical response and colour of a metal", "method": {"name": "r²SCAN", "program": "dft", "known_error": "In our tests on 21 metals, its reflectance near 633 nm missed the measured one by 4 percentage points in the median, but by 19 to 28 in copper, TiN and AuAl₂, and in an earlier test by 38 in VN."}, "notes": ["The spectrum is that of independent particles, without local fields or spin–orbit coupling. The free electrons' damping isn't calculated, but taken as 0.1 eV. The transitions between bands are smeared by 0.1 eV, and their lifetimes, which would smooth peaks and dips, are left out.", "A reflectance is a flat surface's at normal incidence, and the colour is that of its mirror reflection in daylight. They and ε are means over polarisations. The film is free-standing and has that mean ε, and the sunlight is AM1.5G. The sphere is far smaller than the wavelength, and a value for a range is a mean over photon energy. The dip is the lowest clear local minimum from 390 to 750 nm, and its place is only rough.", "r²SCAN puts the filled d bands of Ag too high, so any transitions from them begin too low, in a true metal by some tenths of an eV.", "The lowest plasmon is taken as the first energy at which ε₁ rises through zero with an ε₂ under 2, or under 5 if that zero is sharp. The strongest peak of energy loss can lie far higher."], "values": {"unscreened_plasma_energy_of_free_electrons_eV": 8.01, "least_unscreened_plasma_energy_over_polarisations_eV": 7.58, "polarisation_of_plasmon_and_onset": "in the direction in which the crystal conducts best", "lowest_plasmon_eV": 7.46, "interband_onset_eV": null, "reflectance_percent": {"450 nm": 55, "550 nm": 87, "633 nm": 93, "650 nm": 93}, "permittivity_at_633_nm": {"ε1": -17, "ε2": 2.8}, "dip_in_reflectance": {"wavelength_nm": 430, "reflectance_percent": 55}, "interband_ε2": {"0.5 eV": 68, "0.75 eV": 25, "1 eV": 10, "1.25 eV": 5.9, "1.5 eV": 3.7, "2 eV": 1.9, "3 eV": 6.7, "5 eV": 3.4}, "plasmonic_quality_−ε1/ε2_at_633_nm": 6.0, "colour_CIELAB": {"L*": 94, "a*": -1, "b*": 23, "C*": 23}, "sunlight_absorbed_by_an_opaque_piece_percent": 14, "daylight_through_a_10_nm_film_percent": 55, "width_of_hyperbolic_range_eV": 0.0, "absorption_of_a_small_sphere_in_water_um2_per_um3": {"400 to 700 nm": 29, "700 to 1350 nm": 0.79}, "mean_interband_ε2_from_800_to_2500_nm": 18}, "structure": {"cell": {"a": 9.29, "b": 4.062, "c": 10.535, "beta": 104.55}, "sites": [["Mg", "2a", 0, 0, 0], ["Mg", "4i", 0.0971, 0, 0.6421], ["Ag", "4i", 0.1801, 0, 0.2723], ["Ag", "4i", 0.2735, 0, 0.9103], ["Ag", "4i", 0.3659, 0, 0.5452], ["Ag", "4i", 0.4546, 0, 0.1815]], "relaxed_in": "r²SCAN", "starting_structure": "a calculated one from the Alexandria database"}, "ground_state": {"method": "r²SCAN", "program": "dft", "energy_above_hull_meV_per_atom": 3, "magnetic_order": "none"}, "notes_on_the_results": {"notes": ["The free electrons' plasma energy is 8.01 eV (8.6 nearly perpendicular to the bc plane, 7.8 along b and 7.6 at 6° from c). The plasmon is given for light polarised in the direction in which the crystal conducts best. With the transitions between bands, the lowest plasmon lies at 7.46 eV, where that polarisation's ε₁ rises through zero and ε₂, with the free electrons' part, is 1.8.", "Up to 8 eV, the mean ε₂ of the transitions between bands has a local peak of 6.7 at 3.0 eV. For light polarised in the direction in which the crystal conducts best, the ε₂ of the transitions between bands is already over 1 at 0.3 eV, the lowest energy that is looked at, so no onset is given. A clear window, in which it stays under 1 just above the plasmon, is looked for only where the plasmon lies under 5 eV.", "At 633 nm, depending on the polarisation, the reflectance runs from 91 to 95%, a contrast of 4 points.", "The absorption of a small sphere of it in water has no strong, clear peak between 0.5 and 5 eV, but rises to 117 μm² per μm³ by 5 eV. The sphere's plasmon needs ε₁ near −3.5 and a small ε₂.", "From 7.32 eV to 7.46 eV, ε₁ is negative for one polarisation and positive for another. But to count as hyperbolic it has to be larger in size than ε₂ in both, and no such range is 0.05 eV wide. Within that stretch it comes nearest at 7.38 eV, where ε is −0.04 + 1.8i perpendicular to the bc plane and 0.04 + 1.7i along b."]}, "run_times": {"this_property": ["r²SCAN single point with independent-particle optics (11 atoms, 384 k-points, 192-point k-mesh for the optics, 151 bands, k·p interpolation between the k-points): 70 s on 16 vCPUs (AMD EPYC)."]}}